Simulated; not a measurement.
{"formula": "Ti5FeRh4", "space_group": "P4/mmm", "property": "magnetic ground state among collinear orders", "method": {"name": "r²SCAN", "program": "dft", "known_error": "On metals of V to Ni other than oxides and halides in our tests, it told rightly whether a magnet has a net moment or is an antiferromagnet in 82 of 96, made strong magnets' net moments 14% too large on average, and gave moments to 13 of 22 that have no magnetic order. Its competing phases and elements may have used any of our builds. Put on one zero, their energies agreed within 0.13 meV per atom in nine of ten, but about one magnetic run in fifty ended in another state."}, "notes": ["The moments are spins alone, and a site's is that within a sphere whose radius is about 0.4 of its atom's shortest bond.", "A label such as Ti1 counts that element's sites, in the structure's order.", "The polarisation is averaged over about 0.1 eV.", "Moments that are too large can reverse the polarisation's sign, as they do in iron.", "r²SCAN puts the magnetic metals Cr, Fe and Co too low in energy beside many of their compounds, so one that has been made can seem unstable, most of all where that element is among its competing phases.", "In our tests r²SCAN made most magnetic metals' net moments too large, a few by over half. A weak moment can be several times too large, and even a large one may not be real."], "caution": "Some of these results are doubtful; see the notes after them.", "structure": {"cell": {"a": 2.986, "c": 16.219}, "sites": [["Ti", "1a", 0, 0, 0], ["Ti", "2g", 0, 0, 0.2065], ["Ti", "2g", 0, 0, 0.41], ["Fe", "1d", 0.5, 0.5, 0.5], ["Rh", "2h", 0.5, 0.5, 0.1097], ["Rh", "2h", 0.5, 0.5, 0.3071]], "relaxed_in": "r²SCAN", "starting_structure": "a calculated one from the Alexandria database"}, "values": {"magnetic_order": "ferrimagnetic", "kind_of_order_is_decided_in_this_method": true, "net_moment_μB_per_formula_unit": 0.14, "magnetisation_T": 0.011, "site_moments_μB": {"Ti1": -0.51, "Ti2": 0.09, "Ti3": -0.42, "Fe": 1.71, "Rh1": -0.03, "Rh2": 0.08}, "spin_polarisation_at_fermi_level_percent": 27, "list_of_orders": [{"order": "parallel spins on Fe", "energy_meV_per_magnetic_atom": 0}, {"order": "spins opposed in none of the Fe–Fe pairs at 2.98 Å, none at 4.21 Å and half at 16.28 Å", "energy_meV_per_magnetic_atom": 7.6}, {"order": "parallel spins", "energy_meV_per_magnetic_atom": 13.1}, {"order": "spins opposed in none of the Fe–Fe pairs at 2.98 Å, none at 4.21 Å and all at 16.28 Å", "energy_meV_per_magnetic_atom": 16.2}, {"order": "spins opposed in all of the Fe–Fe pairs at 2.98 Å, none at 4.21 Å and none at 16.28 Å (1.2 μB on Fe)", "energy_meV_per_magnetic_atom": 176}]}, "ground_state": {"method": "r²SCAN", "program": "dft", "energy_above_hull_meV_per_atom": 17}, "notes_on_the_results": {"notes": ["By their coarse meshes of k-points, the list's energies can be several meV off.", "This is the lowest state found from 14 collinear starts. The list's distances and energies, per Fe, are from rougher runs with fewer k-points, on the structure relaxed from parallel spins. With the two compared states relaxed and with the full k-points, the best other state of short period whose large spins aren't parallel (spins opposed in none of the pairs at 2.98 Å, none at 4.21 Å and all at 16.28 Å) lies 13.1 meV per Fe higher. An order that turns over less often, as with two layers up and two down, or unevenly, as with one spin in four, lies closer to parallel spins, at +6.5 meV per Fe with the full k-points, but isn't counted as the best other state. The list leaves out further states, from +101 up."]}}